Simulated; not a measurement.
{"formula": "SiO2", "space_group": "C2/m", "property": "orbital make-up of the electronic states", "method": {"name": "r²SCAN, with Löwdin's projections of the states", "program": "our DFT code", "known_error": "In our tests on 61 crystals, our DFT code and VASP agreed within 0.05 eV on a centre and 1 point on a share nine times in ten, but another choice of orbitals often changes a share by 10 to 60% of itself, and typically moves a centre by 0.1 eV, or by 0.3 for an early metal's d and 0.7 for a metal's p."}, "notes": ["Our DFT code projects the states on free atoms' orbitals, made orthogonal by Löwdin's method, and our own script averages over energy, so counts and shares are approximate.", "A shell's centre is the mean energy of the middle 80% of its filled states, over all its element's atoms, and its marks are the means around their 10% and 90% points. Its count includes its share of the bonds, so a formally empty shell has one too.", "What a shell has below the lowest energy that is counted, as in the 2s bands of N, O and F, is left out, so its count can be short.", "Energies are from the valence-band top, and states are counted down to −12 eV. A shell may have gaps between its marks, so its centre is a mean and needn't be a level. Weight in a distant band can pull a mark far out, and the centre too.", "The shares of the highest filled and the lowest empty state are means over any states that are degenerate with them. Those within 0.3 eV can differ, since a flatter band nearby can outweigh that state.", "The remaining notes are on the crystal's structure and ground state.", "The gap in r²SCAN is typically 20 to 30% too narrow, by our tests."], "caution": "Some of these results are doubtful; see the notes after them.", "structure": {"cell": {"a": 25.584, "b": 5.234, "c": 12.194, "beta": 108.96}, "sites": [["Si", "4i", 0.0638, 0, 0.4121], ["Si", "4i", 0.0684, 0, 0.6682], ["Si", "4i", 0.2827, 0, 0.7199], ["Si", "4i", 0.2826, 0, 0.9821], ["Si", "4i", 0.2877, 0, 0.3604], ["Si", "4i", 0.3698, 0, 0.2143], ["Si", "4i", 0.376, 0, 0.6169], ["O", "4e", 0.25, 0.25, 0], ["O", "4i", 0.0024, 0, 0.6327], ["O", "4i", 0.0866, 0, 0.5526], ["O", "4i", 0.2872, 0, 0.8541], ["O", "4i", 0.3187, 0, 0.2646], ["O", "4i", 0.3322, 0, 0.488], ["O", "4i", 0.3444, 0, 0.0747], ["O", "4i", 0.3442, 0, 0.7113], ["O", "8j", 0.0855, 0.2504, 0.3641], ["O", "8j", 0.0926, 0.2503, 0.7436], ["O", "8j", 0.2497, 0.2503, 0.3446]], "relaxed_in": "r²SCAN", "starting_structure": "a calculated one from the Materials Project"}, "values": {"filled_shells": {"Si 3p": {"electrons_per_atom": 0.9, "centre_eV": -4.78, "lower_mark_eV": -7.1, "upper_mark_eV": -1.9}, "O 2p": {"electrons_per_atom": 5.2, "centre_eV": -2.88, "lower_mark_eV": -7.0, "upper_mark_eV": -0.6}}, "shares_within_0.3_eV_of_the_valence_band_top_percent": {"O 2p": 99, "the rest": 1}, "shares_within_0.3_eV_of_the_conduction_band_bottom_percent": {"Si 3p": 8, "O 2p": 3, "the rest": 89}, "shares_of_the_highest_filled_state_percent": {"O 2p": 99, "the rest": 1}, "shares_of_the_lowest_empty_state_percent": {"O 2p": 2, "Si 3p": 1, "the rest": 97}}, "ground_state": {"method": "r²SCAN", "program": "our DFT code", "energy_above_hull_meV_per_atom": 19, "magnetic_order": "none"}, "notes_on_the_results": {"notes": ["The rest of the states lies in shells that aren't named, such as most elements' outer s, or in no orbital, as between the atoms. At the conduction-band bottom it is so large that the named shells are a poor description.", "The remaining notes are on the crystal's structure and ground state.", "The crystal lies 19 meV per atom above another structure of this formula, a measured one (COD 9005017) in space group P3_221."]}, "run_times": {"this_property": ["Our DFT code, r²SCAN single point with density of states (42 atoms, 75 k-points, 605-point k-mesh for the density of states): 2.6 min on 16 vCPUs (AMD EPYC)."]}}